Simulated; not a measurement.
{"formula": "CN", "space_group": "Pnnm", "property": "large polarons", "method": {"name": "r²SCAN, by Fröhlich's model and Feynman's solution of it, from the band masses, the Born charges and the vibrations at Γ", "program": "dft", "known_error": "In our tests on six simple semiconductors and halides, the electrons' coupling lay within 20% of the value that follows from measurements in five (listed by Devreese, arXiv:cond-mat/0004497) and was half of it in CuCl (whose measured phonon we took from memory), and holes, edges of d or f bands and compounds of Pb, Bi or Po weren't tested."}, "notes": ["Masses are in electron masses, at the polar phonons' energy from each band edge, and α is the Fröhlich coupling. The model leaves out short-range forces, which can trap a carrier whatever its α.", "Here k is in the reciprocal vectors of the cell that is given.", "The remaining notes are on the crystal's structure and ground state.", "The gap in r²SCAN is typically 20 to 30% too narrow, by our tests."], "structure": {"cell": {"a": 3.933, "b": 5.293, "c": 2.363}, "sites": [["C", "4g", 0.0493, 0.1458, 0], ["N", "4g", 0.2572, 0.6917, 0]], "relaxed_in": "r²SCAN", "starting_structure": "a calculated one from the Materials Cloud three-dimensional crystals database, as copied in the data set Massive Atomic Diversity"}, "values": {"electron_frohlich_coupling": 0.52, "electron_polaron_binding_meV": 71, "electron_polaron_mass_m_e": 1.1, "hole_frohlich_coupling": 0.357, "hole_polaron_binding_meV": 49, "hole_polaron_mass_m_e": 0.7, "mean_longitudinal_polar_phonon_meV": 136}, "ground_state": {"method": "r²SCAN", "program": "dft", "energy_above_hull_meV_per_atom": 405, "magnetic_order": "none"}, "notes_on_the_results": {"notes": ["ε∞ is 5.05 and ε₀ is 6.52, and 1/ε∞ − 1/ε₀, as a mean over directions, is 0.0441. The longitudinal polar modes that screen most lie between 98 and 174 meV.", "Electrons, at the zone-boundary point k = (0, 0.5, 0.5): the conductivity mass is 1.0, and α uses ⟨√m⟩² = 1.3, over 2 bands. Summed over the polar modes, α is 0.52, and with a mean phonon of 136 meV the length √(ħ/2mω) is 4.6 Å. That is only a few atomic spacings, so the model's values are rough. The polaron is bound by 71.3 meV, and its mass is 1.1. By direction and band, the masses run from about 0.37 to 4.9 or more, so one mass stands for them only roughly.", "Holes, at Γ: the conductivity mass is 0.65, and α uses ⟨√m⟩² = 0.68. Summed over the polar modes, α is 0.36, and with a mean phonon of 138 meV the length √(ħ/2mω) is 6.4 Å. The polaron is bound by 49.4 meV, and its mass is 0.70. With the band's anisotropy, the coupling adds to the polaron's mass, to first order, as α = 0.41 would in a round band. By direction and band, the masses run from about 0.40 to 1.6 or more, so one mass stands for them only roughly.", "Each band within 0.12 eV of an edge is calculated out to 0.4 Å⁻¹ from it, and interpolated smoothly between the calculated directions. The conductivity mass is from the carriers' mean squared speed in those bands, by Boltzmann's weights. Their kT is set to two fifths of the phonons' energy, so that a parabolic band's current would be carried at that energy.", "For the coupling and the range of masses, a band is taken as a parabola in each direction, which understates α and the polaron's mass where it flattens further out. Where it doesn't reach the phonons' energy, the parabola is fitted where it comes nearest to that, and is rough. In the coupling, a split-off band counts by its Boltzmann factor at 300 K, or is left out if it's over 0.04 eV away and flat in some direction. A polaron's mass is the conductivity mass times the factor that Feynman's whole solution gives for the ellipsoid that best fits its band."]}, "run_times": {"this_property": ["r²SCAN DFPT Γ-point phonons, permittivity and Born charges with their ground state (8 atoms, 168 k-points, further k-points of its own for the field's response): 9 s on 16 vCPUs (AMD EPYC).", "r²SCAN single point with band energies, 3 runs (8 atoms, 168 k-points): from 5 s to 6 s (both of those: bands at 56 k-points) on 4 vCPUs, summing to 16 s.", "Together these used 3.5 vCPU-minutes."]}}